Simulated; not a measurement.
{"formula": "Ac2NiCoO6", "space_group": "R-3", "property": "orbital make-up of the electronic states", "method": {"name": "r²SCAN+U (U = 2.4 eV on Ni and 2.3 eV on Co), with Löwdin's projections of the states", "program": "our DFT code", "known_error": "In our tests on eleven compounds of Cr to Ni, VASP's U, which acts on other orbitals than our DFT code's, gave the d states 1 to 9 points more of the valence edge, in one made the lowest empty state another band's, and moved the d states' centre up by up to 0.4 eV and the anion's p down by up to 0.6 in the five where those were compared, while another choice of orbitals often changes a share by 10 to 60% of itself."}, "notes": ["Our DFT code projects the states on free atoms' orbitals, made orthogonal by Löwdin's method, and our own script averages over energy, so counts and shares are approximate.", "A shell's centre is the mean energy of the middle 80% of its filled states, over all its element's atoms, and its marks are the means around their 10% and 90% points. Its count includes its share of the bonds, so a formally empty shell has one too.", "What a shell has below the lowest energy that is counted, as in the 2s bands of N, O and F, is left out, so its count can be short.", "Energies are from the valence-band top, and states are counted down to −12 eV. A shell may have gaps between its marks, so its centre is a mean and needn't be a level. Weight in a distant band can pull a mark far out, and the centre too.", "The U lowers the filled states of the shell that it acts on and raises the empty ones, so these figures depend on its size.", "The shares of the highest filled and the lowest empty state are means over any states that are degenerate with them. Those within 0.3 eV can differ, since a flatter band nearby can outweigh that state.", "The rest of the states lies in shells that aren't named, such as most elements' outer s, or in no orbital, as between the atoms. Most metals' empty p shells aren't projected on, so their neighbours' counts and shares take in part of that weight.", "The d shell of Ac is wide enough to take in part of the neighbours' states, so its weight in the filled states can be too high.", "The f shell of Ac is empty in the free atom, so its count is mixed in from other states, and its weight in the filled states depends much on the projection.", "The values leave out spin–orbit coupling.", "The remaining notes are on the crystal's structure and ground state.", "In our tests on oxides, the gap in r²SCAN with a U missed measured ones by 0.5 eV on average, and was about as often too wide as too narrow.", "r²SCAN+U can choose the wrong magnetic order, or give one to a crystal that really has none."], "caution": "The crystal's structure or ground state is in some doubt; see the notes after the results.", "values": {"filled_shells": {"Ni 3d": {"electrons_per_atom": 8.1, "centre_eV": -3.4, "lower_mark_eV": -5.7, "upper_mark_eV": -1.1}, "Co 3d": {"electrons_per_atom": 6.9, "centre_eV": -3.95, "lower_mark_eV": -6.0, "upper_mark_eV": -1.0}, "Ac 6d": {"electrons_per_atom": 1.0, "centre_eV": -3.11, "lower_mark_eV": -5.4, "upper_mark_eV": -1.3}, "Ac 5f": {"electrons_per_atom": 0.4, "centre_eV": -2.81, "lower_mark_eV": -5.6, "upper_mark_eV": -1.0}, "O 2p": {"electrons_per_atom": 4.8, "centre_eV": -2.7, "lower_mark_eV": -5.4, "upper_mark_eV": -0.9}}, "shares_within_0.3_eV_of_the_valence_band_top_percent": {"O 2p": 77, "Ni 3d": 18, "Co 3d": 2, "the rest": 3}, "shares_within_0.3_eV_of_the_conduction_band_bottom_percent": {"O 2p": 42, "Co 3d": 40, "Ni 3d": 3, "Ac 5f": 2, "Ac 6d": 1, "the rest": 13}, "shares_of_the_highest_filled_state_percent": {"O 2p": 77, "Ni 3d": 20, "the rest": 2}, "shares_of_the_lowest_empty_state_percent": {"Co 3d": 41, "O 2p": 37, "Ni 3d": 5, "Ac 5f": 2, "Ac 6d": 1, "the rest": 15}, "other_spins_edge_below_the_valence_band_top_eV": 0.38, "other_spins_edge_above_the_conduction_band_bottom_eV": 1.45, "top_and_bottom_have_opposite_spins": false}, "structure": {"cell": {"a": 5.539, "c": 13.524}, "sites": [["Ni", "3a", 0, 0, 0], ["Co", "3b", 0, 0, 0.5], ["Ac", "6c", 0, 0, 0.25], ["O", "18f", 0.0088, 0.4856, 0.2483]], "relaxed_in": "r²SCAN+U (U = 2.4 eV on Ni and 2.3 eV on Co)", "starting_structure": "a guess, made by putting other elements into another crystal's structure, and relaxing or resizing it with learned potentials"}, "ground_state": {"method": "r²SCAN+U", "program": "our DFT code", "energy_above_hull_meV_per_atom": 0, "magnetic_order": "ferromagnetic"}, "notes_on_the_results": {"notes": ["The remaining notes are on the crystal's structure and ground state.", "The electrons with a U may settle in several states, and this is the lowest that a search found in this cell."]}, "run_times": {"this_property": ["Our DFT code, r²SCAN+U single point with density of states (10 atoms, 7×7×7 k-mesh, 12×12×12 k-mesh for the density of states, spin-polarised): 63 s on 16 vCPUs (Intel Xeon)."]}}